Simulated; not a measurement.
{"formula": "Ag3PdF6", "space_group": "P2_1/c", "property": "effective masses", "method": {"name": "r²SCAN without spin–orbit coupling or phonons, as the bare bands' conductivity masses, averaged over each edge's carriers at 300 K", "program": "The DFT code and BoltzTraP2 26.3.1", "known_error": "We have no test on magnets or on bands as narrow as its electrons', whose masses depend strongly on the functional, and whose real carriers often hop as small polarons."}, "notes": ["A carrier's mass is the harmonic mean over directions.", "The distance to the next band is the least at one k-point, among the states within 0.1 eV of the edge.", "A density-of-states mass is that of one band with both spins which would hold as many carriers.", "The moments are held in their order, which a real crystal may have lost at 300 K. Another order, even of nearly the same energy, can halve or double a heavy mass.", "Coordinates of k are in the reciprocal axes of the conventional cell.", "The remaining notes are on the crystal's structure and ground state.", "r²SCAN can choose the wrong magnetic order, or give one to a crystal that really has none."], "caution": "Some of these results are doubtful; see the notes after them.", "values": {"electron_mass_mₑ": 3.5, "electron_masses_by_direction_mₑ": {"along b": 2.8, "at 5° from a": 3.4, "at 5° from the normal to the ab plane": 4.5}, "electron_density_of_states_mass_mₑ": 3.3, "effective_density_of_conduction_states_at_300_K_per_cm3": 1.5e+20, "conduction_bottom_at": "zone-boundary point k = (0.5, 0, 0)", "distance_to_the_next_conduction_band_of_its_spin_eV": 0.0, "distance_to_the_conduction_bottom_of_the_other_spin_eV": 0.37, "hole_mass_mₑ": 1.9, "hole_masses_by_direction_mₑ": {"along b": 1.6, "at 19° from a": 1.8, "at 19° from the normal to the ab plane": 2.8}, "hole_density_of_states_mass_mₑ": 1.2, "effective_density_of_valence_states_at_300_K_per_cm3": 3.5e+19, "valence_top_at": "Γ", "distance_to_the_next_valence_band_of_its_spin_eV": 0.25, "distance_to_the_valence_top_of_the_other_spin_eV": 0.66}, "structure": {"cell": {"a": 5.717, "b": 6.164, "c": 9.746, "beta": 122.86}, "sites": [["Ag", "2a", 0, 0, 0], ["Ag", "4e", 0.214, 0.0645, 0.7463], ["Pd", "2d", 0.5, 0, 0.5], ["F", "4e", 0.1779, 0.1734, 0.4615], ["F", "4e", 0.227, 0.7155, 0.412], ["F", "4e", 0.4027, 0.0669, 0.275]], "relaxed_in": "r²SCAN", "starting_structure": "a calculated one from the Alexandria database"}, "ground_state": {"method": "r²SCAN", "program": "dft", "energy_above_hull_meV_per_atom": 7, "magnetic_order": "ferromagnetic"}, "notes_on_the_results": {"notes": ["The gap of these bands, 0.40 eV, is well under HSE06's, 1.76, so their edges may be other states than the real ones, or have other shapes.", "The remaining notes are on the crystal's structure and ground state.", "Without a U, the gap in r²SCAN of a compound with moments on an open d shell can be several times too narrow."]}, "run_times": {"this_property": ["r²SCAN single point with band energies, 5 runs (20 atoms, 140 k-points, spin-polarised): from 34 s (bands at 63 k-points) to 1.8 min (bands at 320 k-points) on 16 vCPUs, summing to 5.6 min.", "BoltzTraP2, band interpolation and Boltzmann transport (20 atoms, 6 bands, 582 irreducible k-points): 5 s on 4 vCPUs (Intel Xeon).", "Together these used 90 vCPU-minutes."]}}